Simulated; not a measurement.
{"formula": "Sc11Zn4Al9", "space_group": "Cmmm", "property": "orbital make-up of the electronic states", "method": {"name": "r²SCAN, with Löwdin's projections of the states", "program": "our DFT code", "known_error": "In our tests on 61 crystals, our DFT code and VASP agreed within 0.05 eV on a centre and 1 point on a share nine times in ten, but another choice of orbitals often changes a share by 10 to 60% of itself, and typically moves a centre by 0.1 eV, or by 0.3 for an early metal's d and 0.7 for a metal's p."}, "notes": ["Our DFT code projects the states on free atoms' orbitals, made orthogonal by Löwdin's method, and our own script averages over energy, so counts and shares are approximate.", "A shell's centre is the mean energy of the middle 80% of its filled states, over all its element's atoms, and its marks are the means around their 10% and 90% points. Its count includes its share of the bonds, so a formally empty shell has one too.", "In our tests against measurement (in arXiv:1505.05245 and arXiv:2007.11150), r²SCAN put the d states of Zn and Cd 1.6 to 3.2 eV too high.", "Energies are from the Fermi level, and states are counted down to −17 eV. A shell may have gaps between its marks, so its centre is a mean and needn't be a level. Weight in a distant band can pull a mark far out, and the centre too.", "Densities of states are of both spins, and are converged to about 5%, except beside narrow peaks and in dips. Those at the Fermi level are averaged over about 0.1 eV, so beside a steep edge they take in its tail.", "The rest of the states lies in shells that aren't named, such as most elements' outer s, or in no orbital, as between the atoms. Most metals' empty p shells aren't projected on, so their neighbours' counts and shares take in part of that weight.", "The d shell of Sc is wide enough to take in part of the neighbours' states, so its weight in the filled states and at the Fermi level can be too high."], "caution": "The crystal's structure or ground state is in some doubt; see the notes after the results.", "structure": {"cell": {"a": 13.462, "b": 20.356, "c": 3.291}, "sites": [["Sc", "2a", 0, 0, 0], ["Sc", "4g", 0.304, 0, 0], ["Sc", "4i", 0, 0.1609, 0], ["Sc", "4i", 0, 0.3712, 0], ["Sc", "8p", 0.2289, 0.178, 0], ["Zn", "8q", 0.1564, 0.3975, 0.5], ["Al", "2c", 0.5, 0, 0.5], ["Al", "8q", 0.1028, 0.2679, 0.5], ["Al", "8q", 0.1451, 0.0714, 0.5]], "relaxed_in": "r²SCAN", "starting_structure": "a calculated one from the Alexandria database"}, "values": {"filled_shells": {"Sc 3d": {"electrons_per_atom": 2.0, "centre_eV": -1.66, "lower_mark_eV": -4.8, "upper_mark_eV": -0.2}, "Zn 3d": {"electrons_per_atom": 9.9, "centre_eV": -7.62, "lower_mark_eV": -7.7, "upper_mark_eV": -7.5}, "Al 3p": {"electrons_per_atom": 2.6, "centre_eV": -2.56, "lower_mark_eV": -5.8, "upper_mark_eV": -0.8}}, "states_at_the_fermi_level_per_eV_per_atom": 0.5, "mean_states_per_eV_per_atom_in_ranges_from_the_fermi_level": {"−1.5 to 0 eV": 0.57, "−0.3 to 0 eV": 0.59, "0 to 0.3 eV": 0.48, "0 to 1.5 eV": 0.77}, "shares_at_the_fermi_level_percent": {"Sc 3d": 73, "Al 3p": 13, "Zn 3d": 1, "the rest": 14}, "states_at_the_fermi_level_per_eV_per_atom_of_its_element": {"Sc 3d": 0.8, "Zn 3d": 0.018, "Al 3p": 0.17}}, "ground_state": {"method": "r²SCAN", "program": "our DFT code", "energy_above_hull_meV_per_atom": 21, "magnetic_order": "ferromagnetic", "kind_of_order_is_decided_in_this_method": false}, "notes_on_the_results": {"notes": ["Within 1.5 eV of the Fermi level the density of states, per eV and atom and averaged over about 0.1 eV, is highest (1.13) at +1.25 eV. Within 1.5 eV of the Fermi level it is lowest (0.46) at +0.10 eV.", "The remaining notes are on the crystal's structure and ground state.", "The magnetic order is undecided, since the lowest states are too close to rank with confidence. DFT often gives a metal weak moments that the real one lacks, so this one's may not be real."]}, "run_times": {"this_property": ["Our DFT code, r²SCAN single point with density of states (24 atoms, 176 k-points, 720-point k-mesh for the density of states, spin-polarised): 2.4 min on 16 vCPUs (AMD EPYC)."]}}